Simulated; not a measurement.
{"formula": "PdPt3Se8", "space_group": "R-3m", "property": "Seebeck coefficient against doping and temperature", "of": {"carriers": "holes"}, "method": {"name": "Boltzmann equation at a constant relaxation time, on r²SCAN's bands with spin–orbit coupling and without rVV10", "program": "The DFT code and BoltzTraP2 26.3.1", "known_error": "In our tests on six undoped semimetals at 300 K, it had the wrong sign in four, and missed the measured coefficients by 9 to 177 μV/K. In later tests with the DFT code on ScAs and WSi₂, whose bands overlap by over 1 eV, it had the right signs, and missed their small coefficients by up to 7 μV/K. In our tests on 18 doped crystals with gaps under 1 eV in r²SCAN, it missed 76 measured coefficients by 24 μV/K in the median, and nine in ten by under 100."}, "notes": ["BoltzTraP2 interpolated the bands from 294 k-points that symmetry leaves distinct, and misses further points near the edges by about 1 meV.", "Each mass is that of one parabolic band with as many holes and the same conductivity or Seebeck coefficient. Those are of the holes alone, and count the undoped crystal's own among them.", "The values without an axis are for grains of all orientations side by side.", "While one sign of carrier conducts, the coefficient depends on how the relaxation time changes with energy, and not on its length. The second set of values has scattering in proportion to the density of states, which in doped crystals missed measurements by more, nearly always falling short, and sometimes had the wrong sign. Among undoped semimetals it had the measured sign in CoSi, NbP, NbAs, TaAs and ScAs, but on r²SCAN's bands not in Fe₂VAl.", "Doping only moves the Fermi level in the static crystal's bands, which is crude at 10²¹ per cm³. Phonon drag and polarons are left out, and whether the crystal can be so doped or so heated isn't calculated."], "caution": "Some of these results are doubtful; see the notes after them.", "values": {"net_doping_per_cm3": [1e+18, 1e+19, 1e+20, 1e+21], "seebeck_coefficient_microvolt_per_K": {"300 K": [-22, -18, 19, 46], "600 K": [-32, -29, 5, 81], "900 K": [-35, -33, -8, 93]}, "seebeck_coefficient_with_scattering_by_density_of_states_microvolt_per_K": {"300 K": [-77, -77, -57, 25], "600 K": [-66, -66, -60, 34], "900 K": [-57, -57, -54, 18]}, "seebeck_coefficient_by_axis_microvolt_per_K": {"a": {"300 K": [-39, -34, 12, 53], "600 K": [-39, -35, 5, 93], "900 K": [-35, -32, -4, 108]}, "c": {"300 K": [0, 3, 28, 30], "600 K": [-22, -19, 6, 52], "900 K": [-35, -33, -16, 55]}}, "conductivity_over_relaxation_time_1e18_per_ohm_m_s": {"300 K": [7.8, 7.7, 7.7, 30], "600 K": [12, 12, 12, 29], "900 K": [18, 17, 17, 29]}, "conductivity_over_relaxation_time_by_axis_1e18_per_ohm_m_s": {"a": {"300 K": [6.7, 6.6, 6.2, 31], "600 K": [11, 11, 11, 31], "900 K": [17, 17, 17, 31]}, "c": {"300 K": [9.9, 9.9, 11, 27], "600 K": [14, 14, 14, 26], "900 K": [18, 18, 18, 25]}}, "undoped_seebeck_coefficient_microvolt_per_K": {"300 K": -23, "600 K": -33, "900 K": -35}, "undoped_seebeck_coefficient_with_scattering_by_density_of_states_microvolt_per_K": {"300 K": -77, "600 K": -66, "900 K": -57}, "undoped_seebeck_coefficient_by_axis_microvolt_per_K": {"a": {"300 K": -39, "600 K": -39, "900 K": -35}, "c": {"300 K": -1, "600 K": -22, "900 K": -35}}, "undoped_conductivity_over_relaxation_time_1e18_per_ohm_m_s": {"300 K": 7.8, "600 K": 12, "900 K": 18}, "undoped_conductivity_over_relaxation_time_by_axis_1e18_per_ohm_m_s": {"a": {"300 K": 6.7, "600 K": 11, "900 K": 17}, "c": {"300 K": 9.9, "600 K": 14, "900 K": 18}}, "undoped_carriers_of_each_sign_per_cm3": {"300 K": 7e+19, "600 K": 1.2e+20, "900 K": 2e+20}, "fermi_level_below_the_valence_band_top_eV": {"300 K": [0.0, 0.0, 0.03, 0.2], "600 K": [-0.01, -0.01, 0.02, 0.19], "900 K": [-0.03, -0.02, 0.0, 0.18]}, "conductivity_mass_in_electron_masses": {"300 K": [0.98, 0.98, 0.97, 0.95], "600 K": [0.97, 0.97, 0.97, 0.99], "900 K": [0.99, 0.99, 0.99, 1.0]}, "seebeck_mass_in_electron_masses": {"300 K": [1.8, 1.8, 1.7, 1.6], "600 K": [1.6, 1.6, 1.6, 1.5], "900 K": [1.6, 1.6, 1.6, 1.5]}, "highest_power_factor_over_relaxation_time_1e10_W_per_m_K2_s": {"300 K": 7.1, "600 K": 19, "900 K": 25}, "doping_at_that_power_factor_per_cm3": {"300 K": 7e+20, "600 K": 1e+21, "900 K": 1e+21}, "seebeck_coefficient_at_that_power_factor_microvolt_per_K": {"300 K": 60, "600 K": 81, "900 K": 93}, "overlap_of_these_bands_eV": 0.09}, "structure": {"cell": {"a": 7.375, "c": 17.226}, "sites": [["Pd", "3a", 0, 0, 0], ["Pt", "9e", 0.5, 0, 0], ["Se", "6c", 0, 0, 0.2564], ["Se", "18h", 0.1662, 0.8338, 0.5897]], "relaxed_in": "r²SCAN+rVV10", "starting_structure": "a calculated one from the Alexandria database"}, "ground_state": {"method": "r²SCAN+rVV10", "program": "dft", "energy_above_hull_meV_per_atom": 18, "magnetic_order": "none"}, "notes_on_the_results": {"notes": ["The undoped crystal's own electrons and holes change the coefficient by 10 μV/K or more up to 10²⁰ per cm³ at 300 K, up to 10²⁰ at 600 K and up to 10²¹ at 900 K, and the second set's often at heavier doping and lower temperature too. Those values, of which some even have their sign reversed, hang on the overlap, and on giving electrons and holes the same relaxation time. r²SCAN can close a real gap. HSE06 gives these bands a gap of 0.06 eV.", "The bands have an overlap of 0.09 eV, against a gap or overlap of under 0.05 eV without spin–orbit coupling. A narrow gap or an overlap can change much with the method, and these results with it.", "Within 0.3 eV of their top, the valence bands have maxima at Γ (one valley).", "If the real crystal has a gap, even HSE06 may leave it too narrow or closed, since the structure was relaxed without one, which can move the bonds that set it.", "The undoped values hang on the overlap, and the coefficient above all on the assumption that electrons and holes have the same relaxation time.", "The highest power factor is sought among the dopings of 10¹⁷ to 10²¹ per cm³ that give the coefficient the carriers' own sign, and leave the Fermi level within 0.5 eV of the overlap. At 600 and 900 K it is still rising at one of those limits. At 300, 600 and 900 K its coefficient is under 100 μV/K in size, so the carriers' own conduction of heat would leave a poor thermoelectric.", "The remaining notes are on the crystal's structure and ground state.", "The crystal's relaxation began in space group C2/m with 12 atoms in the primitive cell, and ended within 0.03 Å of the higher symmetry of space group R-3m.", "The ground state's bands, in r²SCAN+rVV10, touch or overlap only slightly, and that functional can close a real gap."]}, "run_times": {"this_property": ["r²SCAN single point, 2 runs (12 atoms): 9 s (50 k-points) and 23 s (175 k-points) on 4 vCPUs (Intel Xeon).", "r²SCAN single point with band energies, 2 runs (12 atoms, 108 k-points): 16 s (bands at 66 k-points) and 68 s (bands at 289 k-points) on 16 vCPUs (Intel Xeon).", "r²SCAN single point with band energies (12 atoms, 108 k-points, bands at 17 k-points): 21 s on 4 vCPUs (Intel Xeon).", "r²SCAN+SOC single point with band energies, 3 runs (12 atoms, 4×4×4 k-mesh): from 29 s (bands at 26 k-points) to 2.0 min (bands at 127 k-points) on 16 vCPUs (Intel Xeon), summing to 4.1 min.", "BoltzTraP2, band interpolation and Boltzmann transport (12 atoms, 10 bands, 294 irreducible k-points): 4 s on 4 vCPUs (Intel Xeon).", "BoltzTraP2, band interpolation and search for valleys (12 atoms, 10 bands, 294 irreducible k-points): 2 s on 4 vCPUs (Intel Xeon).", "Together these used 92 vCPU-minutes."]}}